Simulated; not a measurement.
{"formula": "Bi2Te2O7", "space_group": "C2/m", "property": "Bader charges", "method": {"name": "r²SCAN, with Bader's analysis of the density", "program": "our DFT code", "known_error": "In our tests on over 100 crystals, our DFT code's and VASP's mean charges of an element differed by 0.01 e in the median, and by about 0.3 e at most, in perchlorates, where our DFT code's match a calculation with all the electrons."}, "notes": ["Sites are numbered by element in the order of the structure's list, and are given only where an element's atoms differ by 0.05 e or more.", "A Bader charge is not an oxidation state: in a salt it's usually smaller, and in an alloy it also counts how the atoms share the space.", "Our own script averages the atoms' charges, and gives any maximum of the density on a bond between two like atoms of a non-metal or metalloid to those atoms.", "The values leave out spin–orbit coupling.", "The remaining notes are on the crystal's structure and ground state.", "With spin–orbit coupling a gap in r²SCAN is usually too narrow, so it needn't be nearer the real one than the gap without."], "structure": {"cell": {"a": 8.161, "b": 7.837, "c": 5.853, "beta": 98.38}, "sites": [["Bi", "4g", 0, 0.277, 0], ["Te", "4i", 0.2463, 0, 0.5756], ["O", "2c", 0, 0, 0.5], ["O", "4i", 0.4999, 0, 0.2273], ["O", "8j", 0.2331, 0.1877, 0.7768]], "relaxed_in": "r²SCAN", "starting_structure": "a calculated one from the Alexandria database"}, "values": {"mean_charges_e": {"Bi": 1.96, "Te": 2.4, "O": -1.25}, "charges_of_unlike_sites_e": {"O1": -1.31, "O2": -1.21, "O3": -1.25}, "mean_basin_volumes_Å3": {"Bi": 21.3, "Te": 18.0, "O": 15.2}}, "ground_state": {"method": "r²SCAN", "program": "our DFT code", "energy_above_hull_meV_per_atom": 52, "magnetic_order": "none"}, "notes_on_the_results": {"notes": ["The remaining notes are on the crystal's structure and ground state.", "The crystal lies 52 meV per atom above another structure of this formula, one from the Materials Project in space group Pbcn.", "Without spin–orbit coupling, a wide gap in r²SCAN of an oxide of Bi is typically within about 10% of the measured edge of absorption."]}, "run_times": {"this_property": ["Our DFT code, r²SCAN single point with Bader charges (11 atoms, 240 k-points): 21 s on 4 vCPUs (AMD EPYC)."]}}